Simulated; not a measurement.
{"formula": "NiCr2O4", "space_group": "Fd-3m", "property": "relaxed structure and ground state", "method": {"name": "LDA", "program": "dft", "in_general": "The crystal is relaxed with density functional theory in a plane-wave PAW code, using LDA, the local density approximation, with spin. DFT starts from a learned potential's guess (PET-MAD or PET-OMat) where that lies near the starting structure, and from the starting structure too where the guess goes far. A few collinear magnetic orders are tried wherever a moment survives, and the relaxation keeps the starting symmetry unless such an order lowers it. All this is at 0 K, for perfectly ordered crystals, without zero-point energy, spin–orbit coupling, a Hubbard U or long-range dispersion forces.", "caveats": ["The ground state's runs didn't search the filling of the open d or f shell, so a state of lower energy, perhaps with a gap, may have been missed.", "Its PAW files were made for PBE, and in tests two programs' LDA formation energies typically differed by 0.01 eV per atom, and by 0.02 in oxides."]}, "values": {"volume_Å3_per_atom": 9.4, "density_g_per_cm3": 5.72, "formation_energy_eV_per_atom": -1.794, "band_gap_eV": 0.0, "magnetic_order": "ferrimagnetic", "net_spin_moment_μB_per_formula_unit": 1.0, "largest_atomic_spin_moment_μB": 1.99}, "structure": {"origin_choice": 2, "cell": {"a": 8.073}, "sites": [["Ni", "8a", 0.125, 0.125, 0.125], ["Cr", "16d", 0.5, 0.5, 0.5], ["O", "32e", 0.2604, 0.2604, 0.2604]], "relaxed_in": "LDA", "starting_structure": "a measured one from the Crystallography Open Database", "before_relaxation": {"space_group": "Fd-3m", "origin_choice": 2, "cell": {"a": 8.309}, "sites": [["Ni", "8a", 0.125, 0.125, 0.125], ["Cr", "16d", 0.5, 0.5, 0.5], ["O", "32e", 0.2615, 0.2615, 0.2615]]}}, "measured": ["Measured at 302 K: a = 8.309 Å (Ueno et al., Acta Crystallographica C, 1999; COD 2009226). The relaxed volume is 8.3% smaller. In the measured cell, the relaxed fractional coordinates put every atom within 0.02 Å of its measured place."], "notes_on_the_results": {"notes": ["Relaxed NiCr₂O₄: space group Fd-3m, 14 atoms in the primitive cell, 9.40 Å³ per atom, 5.72 g/cm³", "Neighbours: Ni has 4 O at 1.89 Å [NiO₄ tetrahedron]. Cr has 6 O at 1.94 Å [CrO₆ octahedron, angles 85 to 95°]. O has 1 Ni at 1.89 Å and 3 Cr at 1.94 Å. The shortest Cr–Cr distance is 2.85 Å, Ni–Cr 3.35 Å and Ni–Ni 3.50 Å.", "Formation energy: −1.794 eV per atom, from ferromagnetic fcc Ni (space group Fm-3m), bcc Cr (space group Im-3m) and O₂ molecules.", "Magnetism: ferrimagnetic, with a net moment of 1.00 μB per formula unit (μ₀M = 0.177 T). Spins are opposed in half of the Cr–Cr pairs at 2.85 Å and in 3/4 of the Cr–Ni pairs at 3.35 Å. The moments within atomic spheres, whose radii are about 0.4 of each atom's shortest bond and so grow with it, are Ni −1.07; Cr 1.95 and −1.99; O −0.05 μB.", "This is the lowest state found from 11 collinear starts. On the structure relaxed from parallel spins, rougher runs with fewer k-points give the states these energies in meV per Ni or Cr atom, by the share of pairs that are opposed: this order (half of Cr–Cr at 2.86 Å, 3/4 of Cr–Ni at 3.36 Å and none of Ni–Ni at 3.51 Å), −4.9; Cr opposed to Ni (none of Cr–Cr at 2.86 Å, all of Cr–Ni at 3.36 Å and none of Ni–Ni at 3.51 Å), 0; 2/3 of Cr–Cr at 2.86 Å, half of Cr–Ni at 3.36 Å and half of Ni–Ni at 3.51 Å, +37. With each relaxed and with the full k-points, this state lies 22 meV per Ni or Cr atom below the state that parallel spins led to. Some spins of a parallel start turned over by themselves, so there is no relaxed parallel state to compare with. The list leaves out further states, from +39 up.", "This order strains the crystal by up to 2.7% and shifts atoms by up to 0.03 Å, which is averaged out in the structure above. Before that averaging, 3/4 of Cr has 6 O (4 at 1.93 and 2 at 1.94 Å) and 1/4 has 6 O at 1.95 Å.", "Band gap (LDA): none, so it is a metal. The density of states at the Fermi level, averaged over about 0.1 eV, is 0.47 per eV per atom. Its spin polarisation is 94%, in favour of the majority spin. It is a half-metal: the minority spin has a gap of 0.68 eV, with the Fermi level 0.06 eV above the gap's lower edge. But the average reaches an edge of that gap, so the polarisation isn't a half-metal's 100% in the other spin, and the crystal may only be near one."]}, "run_times": {"this_calculation": ["LDA single point, 4 runs (14 atoms, spin-polarised): from 52 s (4×4×4 k-mesh) to 1.9 min (5×5×5 k-mesh, light settings) on 4 vCPUs (Intel Xeon), summing to 5.7 min.", "LDA relaxation, 3 runs (spin-polarised): from 8 s (14 atoms, 7×7×7 k-mesh, 6 steps) to 68 s (28 atoms, 150 k-points, 8 steps) on 16 vCPUs (AMD EPYC), summing to 85 s.", "LDA single point, 10 runs: from 5 s (14 atoms, 5×5×5 k-mesh, light settings) to 28 s (28 atoms, 64 k-points, spin-polarised, light settings) on 4 vCPUs, summing to 1.9 min.", "LDA single point, 2 runs (spin-polarised): 11 s (14 atoms, 9×9×9 k-mesh) and 17 s (28 atoms, 64 k-points, light settings) on 16 vCPUs (AMD EPYC).", "LDA single point with band energies, 2 runs (14 atoms, 9×9×9 k-mesh, spin-polarised): 11 s (bands at 189 k-points) and 12 s (bands at 8 k-points) on 16 vCPUs.", "Together these used 67 vCPU-minutes."]}}